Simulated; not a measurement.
{"formula": "FeCo2PdN", "space_group": "P4/mmm", "property": "magnetic ground state among collinear orders", "method": {"name": "r²SCAN", "program": "dft", "known_error": "On metals of V to Ni other than oxides and halides in our tests, it told rightly whether a magnet has a net moment or is an antiferromagnet in 82 of 96, made strong magnets' net moments 14% too large on average, and gave moments to 13 of 22 that have no magnetic order. Its competing phases and elements may have used any of our builds. Put on one zero, their energies agreed within 0.13 meV per atom in nine of ten, but about one magnetic run in fifty ended in another state."}, "notes": ["The moments are spins alone, and a site's is that within a sphere whose radius is about 0.4 of its atom's shortest bond.", "Moments that are too large can reverse the polarisation's sign, as they do in iron.", "In our tests r²SCAN made most magnetic metals' net moments too large, a few by over half. A weak moment can be several times too large, and even a large one may not be real.", "r²SCAN puts the magnetic metals Cr, Fe and Co too low in energy beside many of their compounds, so this crystal's energy above the hull may be too high."], "caution": "Some of these results are doubtful; see the notes after them.", "structure": {"cell": {"a": 3.768, "c": 3.888}, "sites": [["Fe", "1a", 0, 0, 0], ["Co", "2e", 0, 0.5, 0.5], ["Pd", "1c", 0.5, 0.5, 0], ["N", "1b", 0, 0, 0.5]], "relaxed_in": "r²SCAN", "starting_structure": "a calculated one from the Alexandria database"}, "values": {"magnetic_order": "ferromagnetic", "kind_of_order_is_decided_in_this_method": true, "net_moment_μB_per_formula_unit": 6.66, "magnetisation_T": 1.4, "site_moments_μB": {"Fe": 2.83, "Co": 1.66, "Pd": 0.33, "N": 0.09}, "spin_polarisation_at_fermi_level_percent": -75, "list_of_orders": [{"order": "parallel spins", "energy_meV_per_magnetic_atom": 0}, {"order": "spins opposed in none of the Co–Co pairs at 2.66 Å, half of the Co–Fe pairs at 2.71 Å, none of the bridged Co–Co pairs at 3.77 Å and all of the Fe–Fe pairs at 3.89 Å", "energy_meV_per_magnetic_atom": 106}, {"order": "spins opposed in 1/4 of the Co–Co pairs at 2.66 Å, 1/4 of the Co–Fe pairs at 2.71 Å, half of the bridged Co–Co pairs at 3.77 Å and half of the Fe–Fe pairs at 3.89 Å", "energy_meV_per_magnetic_atom": 116}, {"order": "Co opposed to Fe (spins opposed in none of the Co–Co pairs at 2.66 Å, all of the Co–Fe pairs at 2.71 Å, none of the bridged Co–Co pairs at 3.77 Å and none of the Fe–Fe pairs at 3.89 Å)", "energy_meV_per_magnetic_atom": 178}, {"order": "spins opposed in half of the Co–Co pairs at 2.66 Å, half of the Co–Fe pairs at 2.71 Å, all of the bridged Co–Co pairs at 3.77 Å and all of the Fe–Fe pairs at 3.89 Å", "energy_meV_per_magnetic_atom": 201}]}, "ground_state": {"method": "r²SCAN", "program": "dft", "energy_above_hull_meV_per_atom": 10}, "notes_on_the_results": {"notes": ["By their coarse meshes of k-points, the list's energies can be several meV off.", "The polarisation is averaged over about 0.1 eV, and is negative since it favours the minority spin.", "The pairs that N bridges at over 140° are Co–N–Co at 3.77 Å (180°); and Fe–N–Fe at 3.89 Å (180°).", "This is the lowest state found from 12 collinear starts. The list's distances and energies, per Fe or Co atom, are from rougher runs with fewer k-points, on the structure relaxed from parallel spins. With the two compared states relaxed and with the full k-points, the best other state lies 84 meV per Fe or Co atom higher. The list leaves out further states, from +127 up."]}}